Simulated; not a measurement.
{"formula": "Ag2CuPS4", "space_group": "I-4", "property": "Pockels effect", "method": {"name": "r²SCAN perturbation theory for χ⁽²⁾, the Raman tensors, the Born charges and the vibrations at Γ, in a clamped cell at 0 K and at low optical frequency", "program": "The DFT code, with our own scripts for combining those by Veithen, Gonze and Ghosez's formula", "known_error": "In our tests on ten bulk crystals with gaps over 1.5 eV in r²SCAN, a main entry was typically 16% from the measured one and 0.6 to 1.3 times it, but three or four times off against films of AlN and GaN, and other entries were rougher."}, "notes": ["r is in Voigt's notation, with x, y and z along a, b and c. Symmetry gives the entries that aren't listed, and all change sign in the inverted crystal.", "Each largest value is over all polarisations of the light and directions of the field. The field's sense, which isn't given, is the one that makes r positive, and its parts' signs follow that.", "A field E changes the refractive index n by −n³rE/2.", "Copper's filled 3d levels lie too high in r²SCAN, which often makes the gap far too narrow, so the electrons' response may be several times too large.", "The remaining notes are on the crystal's structure and ground state.", "r²SCAN puts Cu's and Ag's filled d levels too high, so such a compound's gap is typically 0.6 to 1.1 eV too narrow, and can close."], "structure": {"cell": {"a": 5.645, "c": 10.004}, "sites": [["Ag", "2a", 0, 0, 0], ["Ag", "2c", 0, 0.5, 0.25], ["Cu", "2b", 0, 0, 0.5], ["P", "2d", 0, 0.5, 0.75], ["S", "8g", 0.1927, 0.27, 0.6307]], "relaxed_in": "r²SCAN", "starting_structure": "a calculated one from the Alexandria database"}, "values": {"largest_r_pm_per_V": 2.79, "largest_n3r_pm_per_V": 56.3, "largest_n3r_over_the_permittivity_along_the_field_pm_per_V": 6.15, "of_the_largest_r": {"light_polarised": "at θ = 90° from z and φ = 25° from x", "field": "along c", "electrons_part_pm_per_V": 2.14, "ions_part_pm_per_V": 0.65, "clamped_permittivity_along_the_field": 9.15, "vibrations_that_give_most": [{"frequency_cm-1": 156, "part_pm_per_V": 0.44, "kinetic_energy": "43% on S, 38% on Cu and 10% on Ag"}, {"frequency_cm-1": 266, "part_pm_per_V": 0.26, "kinetic_energy": "82% on S and 15% on P"}, {"frequency_cm-1": 476, "part_pm_per_V": -0.18, "kinetic_energy": "62% on P and 38% on S"}]}, "r_pm_per_V": {"r63": -2.15, "r13": -1.79, "r41": -1.42, "r51": -1.19}, "electrons_parts_pm_per_V": {"r63": -1.31, "r13": -1.77, "r41": -1.34, "r51": -1.82}, "ions_parts_pm_per_V": {"r63": -0.84, "r13": -0.01, "r41": -0.08, "r51": 0.63}, "refractive_indices_for_light_polarised": {"across c": 2.721, "along c": 2.687}}, "ground_state": {"method": "r²SCAN", "program": "dft", "energy_above_hull_meV_per_atom": 6, "magnetic_order": "none"}, "notes_on_the_results": {"notes": ["The electrons' response keeps r²SCAN's own gap, which is about 1.6 eV on its k-mesh, though a mesh can miss the band edges. The cell is clamped, as above its acoustic resonances, so the part that a piezoelectric strain adds is left out.", "The product n³r is largest for about the same light and field as r.", "The ratio of n³r to the clamped permittivity along the field is largest for about the same light and field as r."]}, "run_times": {"this_property": ["r²SCAN DFPT Raman tensors and χ⁽²⁾ with their ground state (8 atoms, 4×4×4 k-mesh, 7×7×7 k-mesh for the density and further k-points of its own for the field's response): 3.5 min on 16 vCPUs (AMD EPYC).", "r²SCAN DFPT Γ-point phonons, permittivity and Born charges with their ground state (8 atoms, 5×5×5 k-mesh, 5×5×5 k-mesh for the density and further k-points of its own for the field's response): 31 s on 16 vCPUs (AMD EPYC).", "Together these used 65 vCPU-minutes."]}}